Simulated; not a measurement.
{"formula": "ZnIn2S4", "space_group": "R3m", "property": "Raman spectrum", "method": {"name": "harmonic modes at Γ, from force constants by displacements in r²SCAN+rVV10, and Born charges and Raman tensors by perturbation theory in r²SCAN, with Placzek's formula for a powder's areas at 532 nm and 300 K, off resonance", "program": "The DFT code, with our own scripts for the modes, their symmetries and their areas", "known_error": "In our tests on 40 insulators, half of 110 measured Raman lines were met within 1.4%, and nine in ten within 7%."}, "notes": ["Strongest means of largest area. Widths aren't calculated, and a narrow line may stand taller.", "Only a few kinds of bond are examined in naming a mode's motion, so it may also stretch others.", "Stability away from Γ wasn't calculated.", "The remaining notes are on the crystal's structure and ground state.", "A real form can lie above another if it is made at high pressure or temperature. DFT can also misrank two forms, as r²SCAN puts rutile above anatase, and hcp Co above bcc."], "caution": "Some of these results are doubtful; see the notes after them.", "values": {"lines_allowed_by_symmetry": 12, "strongest_line_cm-1": null, "strongest_line_percent_of_area": null, "strongest_line_efficiency_1e-9_per_cm_per_sr": null, "total_efficiency_1e-9_per_cm_per_sr": null, "lines": [{"frequency_cm-1": 33, "symmetry": "E", "area_percent_of_strongest": null, "kinetic_energy_and_motion": "In 77%, S 22%"}, {"frequency_cm-1": 45, "symmetry": "E", "area_percent_of_strongest": null, "kinetic_energy_and_motion": "Zn 52%, S 30%, In 18%"}, {"frequency_cm-1": 96, "symmetry": "A1", "area_percent_of_strongest": null, "kinetic_energy_and_motion": "Zn 58%, In 21%, S 20%"}, {"frequency_cm-1": 136, "symmetry": "A1", "area_percent_of_strongest": null, "kinetic_energy_and_motion": "In 77%, S 20%"}, {"frequency_cm-1": 150, "symmetry": "E", "area_percent_of_strongest": null, "kinetic_energy_and_motion": "S 90%; stretches In–S"}, {"frequency_cm-1": 165, "symmetry": "A1", "area_percent_of_strongest": null, "kinetic_energy_and_motion": "S 74%, Zn 23%"}, {"frequency_cm-1": 234, "symmetry": "E", "area_percent_of_strongest": null, "kinetic_energy_and_motion": "S 79%, In 21%; stretches In–S"}, {"frequency_cm-1": 269, "symmetry": "A1", "area_percent_of_strongest": null, "kinetic_energy_and_motion": "S 83%, In 17%"}, {"frequency_cm-1": 289, "symmetry": "E", "area_percent_of_strongest": null, "kinetic_energy_and_motion": "S 80%, In 20%; stretches In–S"}, {"frequency_cm-1": 297, "symmetry": "A1", "area_percent_of_strongest": null, "kinetic_energy_and_motion": "S 83%, In 17%; stretches In–S and Zn–S"}, {"frequency_cm-1": 313, "symmetry": "E", "area_percent_of_strongest": null, "kinetic_energy_and_motion": "S 69%, Zn 31%; stretches Zn–S"}, {"frequency_cm-1": 372, "symmetry": "A1", "area_percent_of_strongest": null, "kinetic_energy_and_motion": "S 89%; stretches In–S"}], "optical_modes_by_where_symmetry_allows_them": {"Raman and infrared": "6A1 + 6E"}, "mean_electronic_permittivity": 6.8}, "measured": ["Measured on ZnIn2S4 (layered): electronic permittivity 6 (in the basal plane, 300 K, infrared)."], "structure": {"cell": {"a": 3.875, "c": 36.669}, "sites": [["Zn", "3a", 0, 0, 0], ["In", "3a", 0, 0, 0.2292], ["In", "3a", 0, 0, 0.4542], ["S", "3a", 0, 0, 0.092], ["S", "3a", 0, 0, 0.3473], ["S", "3a", 0, 0, 0.5207], ["S", "3a", 0, 0, 0.9299]], "relaxed_in": "r²SCAN+rVV10", "starting_structure": "a measured one from the Crystallography Open Database"}, "ground_state": {"method": "r²SCAN+rVV10", "program": "dft", "energy_above_hull_meV_per_atom": 79, "magnetic_order": "none"}, "notes_on_the_results": {"notes": ["In r²SCAN+rVV10 the least direct gap is only 0.57 eV, under our limit of 0.7 eV, below which a response of third order depends strongly on the gap, and may not be converged. So the lines' areas are unsettled, and nothing that rests on them counts as a value.", "Its lines under 50 cm⁻¹ aren't counted among the strongest, in the shares or in the efficiencies. They lie close to the laser's own line, and their areas go nearly as the inverse square of an unsure frequency. As calculated, and in percent of the strongest line above 50 cm⁻¹, those areas are 73 at 33 and 21 at 45 cm⁻¹.", "By the unsettled areas, the line of largest area above 50 cm⁻¹, at 297 cm⁻¹ and of symmetry A1, has an efficiency of 5934 × 10⁻⁹ per cm and steradian, and 26% of the area of all the transverse lines above 50 cm⁻¹. Together, they have 23080 × 10⁻⁹ per cm and steradian.", "The line at 269 cm⁻¹ is 82% as strong as the strongest, so a small error could make them change places.", "In the vibration at 297 cm⁻¹, with the largest move of an atom taken as 0.1 Å, the first-order changes of length include +0.01 to +0.10 Å for Zn–S (2.30 to 2.57 Å long, and changing most at 2.57) and −0.06 to +0.03 Å for In–S (2.44 to 2.71 Å long, and changing most at 2.56).", "For the three strongest lines above 50 cm⁻¹ by the unsettled areas, the sites with at least 15% of the kinetic energy are: S4 (74%) and In1 (16%) in the A1 line at 297 cm⁻¹; S1 (77%) and In2 (16%) in the A1 line at 269 cm⁻¹; In1 (50%) and In2 (27%) in the A1 line at 136 cm⁻¹. An element's sites are numbered in the structure's order.", "With a least direct gap of only 0.57 eV in r²SCAN+rVV10, the Raman strengths are rough, and in our test a gap of 1.2 eV gave ZnO the wrong strongest line. They grow fast as a gap narrows, so any error in the gap shows in them, and a laser of 2.33 eV that is near the real gap, or above it, gives other strengths, by resonance.", "Polar modes are given at their transverse frequencies, with only the Raman area that is scattered within about 15 cm⁻¹ of those. Their longitudinal and oblique waves scatter at other frequencies, up to 384 cm⁻¹, and are left out of the lines, the total and the shares.", "The remaining notes are on the crystal's structure and ground state.", "The crystal lies 79 meV per atom above another structure of this formula, one from the Materials Project in space group Fd-3m.", "At its size, the gap in r²SCAN+rVV10 is typically 20 to 40% too narrow, by our tests, and can be under half the real one."]}, "run_times": {"this_property": ["r²SCAN+rVV10 finite-difference Γ-point phonons with their ground state (7 atoms, 256 k-points): 28 s on 16 vCPUs (AMD EPYC).", "r²SCAN DFPT permittivity and Born charges with their ground state (7 atoms, 256 k-points, 800-point k-mesh for the density and further k-points of its own for the field's response): 2.8 min on 4 vCPUs (AMD EPYC 9R45).", "r²SCAN DFPT Raman tensors and χ⁽²⁾ with their ground state (7 atoms, 6×6×6 k-mesh, 16×16×16 k-mesh for the density and further k-points of its own for the field's response): 5.9 min on 16 vCPUs (Intel Xeon).", "Together these used 1.9 vCPU-hours."]}}